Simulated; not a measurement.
{"formula": "TaCoPd2", "space_group": "Amm2", "property": "magnetocrystalline anisotropy and orbital moments", "method": {"name": "r²SCAN with spin–orbit coupling, in the projected form, by second variation, summed by tetrahedra, without the spins' canting", "program": "dft", "known_error": "On 20 ferromagnetic metals in our tests, given their measured structures and orders, it had the measured easy direction for 16 and the anisotropy constant within a factor of two for 10, but another order can reverse its sign. r²SCAN has no unique form for spins that can tilt. On 60 random magnets with small cells, in the DFT code but with smearing, older PAW data and coarser k-meshes, the spin–orbit part in its multicollinear form, which we trust less, differed from the projected form's by a median of 21%, and had the other sign for 6."}, "notes": ["The anisotropy is for 0 K, and includes the dipolar energy. We haven't tested the orbital moments against measurements.", "An element's sites are numbered as they come in the structure.", "The remaining notes are on the crystal's structure and ground state.", "r²SCAN puts the magnetic metals Cr, Fe and Co too low in energy beside many of their compounds, so one that has been made can seem unstable, most of all where that element is among its competing phases.", "r²SCAN can give a metal moments that are too large, or that the real one lacks, and can choose the wrong order."], "caution": "Some of these results are doubtful; see the notes after them.", "structure": {"cell": {"a": 4.45, "b": 5.451, "c": 9.444}, "sites": [["Ta", "2a", 0, 0, 0], ["Ta", "2b", 0.5, 0, 0.3297], ["Co", "4d", 0, 0.2528, 0.2479], ["Pd", "2a", 0, 0, 0.4963], ["Pd", "2b", 0.5, 0, 0.8309], ["Pd", "4e", 0.5, 0.2509, 0.5869]], "relaxed_in": "r²SCAN", "starting_structure": "a guess, made by putting other elements into another crystal's structure, and relaxing or resizing it with learned potentials"}, "values": {"anisotropy_constant_MJ_per_m3": 0.03, "anisotropy_energy_meV_per_magnetic_atom": 0.011, "easy_axis": "[0 1 −0.12]", "hard_axis": "[0 0.36 1]", "direction_is_clear_of_the_k_point_error": false, "orbital_moments_μB": {"spins along [0 1 −0.12]": {"Ta1": -0.002, "Ta2": 0.004, "Co": 0.084, "Pd1": 0.002, "Pd2": 0.007, "Pd3": 0.006}, "spins along a": {"Ta1": -0.008, "Ta2": -0.006, "Co": 0.075, "Pd1": 0.002, "Pd2": 0.0, "Pd3": 0.002}}}, "ground_state": {"method": "r²SCAN", "program": "dft", "energy_above_hull_meV_per_atom": 108, "magnetic_order": "antiferromagnetic"}, "notes_on_the_results": {"notes": ["In the calculated order, spins are parallel out to 2.69 Å, and opposed in all of the Co–Co pairs at 2.76 Å. The real crystal's pattern can be another.", "Spin–orbit coupling is added to the collinear state by second variation. In r²SCAN the spin moments within atomic spheres are Ta1 ±0.06; Ta2 ±0.04; Co ±1.53 and ±1.50; Pd1 ±0.04; Pd2 ±0.04; Pd3 ±0.07 and ±0.03 μB.", "The easiest direction comes out as [0 1 −0.12]. Spins along a cost 0.0109 meV per magnetic atom more, and along [0 0.36 1], the hardest, 0.0978. The barrier between the first two is K = 0.0304 MJ/m³, to within about 0.0336 from the k-points and how they are summed. K is too near its error, so which direction is easier isn't settled. The order has less symmetry than the crystal, and this is for the domain whose spins are reversed by the shortest step along [011] and kept by that along [0 1 −1].", "In meV per magnetic atom, the energy along a less that along [0 1 −0.12] is made of +0.0057 from spin–orbit coupling in second variation with smearing, +0.0088 from removing the smearing and −0.0036 from the dipolar fields between the atoms (without a sample's shape). Half the change in each element's spin–orbit energy is Ta +0.0239, Co +0.0372, Pd −0.0536. That splits what two elements cause together equally between them, and would add up to the first part if second order were exact. The shares leave out what removing the smearing adds, so they are at best a rough guide to which element causes the anisotropy.", "Orbital moments are means over a site's atoms, projected on orthogonalised (Löwdin) atomic orbitals, in second variation, and positive where parallel to the atom's spin.", "The elements' parts nearly cancel, so second variation may be far off a self-consistent result.", "The dipolar part is summed over the spin density of the run without spin–orbit coupling. It leaves out each atom's field on itself, taking an atom to be all the points that lie nearest to it. With touching spheres as the atoms, it would be −0.0034 meV per magnetic atom, in place of −0.0036.", "In its projected form, r²SCAN sees the spin density only along the direction that is being tested, so a tilt of the spins away from that direction has no exchange field. Symmetry lets the spins cant when they lie along some of these directions. The projected form leaves out the energy of that canting, which can exceed the whole anisotropy, and reverse its sign.", "The finest k-mesh has 1,536 points. The directions' energies are summed on it by tetrahedra, which have no smearing but converge more slowly with the k-mesh. The density, the spin and orbital moments and the elements' shares have a Gaussian smearing of 0.1 eV. The PAW data and the cutoff, of 561 eV, are the defaults of the DFT code."]}, "run_times": {"this_property": ["r²SCAN single point (16 atoms, 192 k-points, spin-polarised): 40 s on 16 vCPUs (Intel Xeon).", "NumPy and SciPy, dipolar sum over the spin density: 4 s on 16 vCPUs (Intel Xeon).", "r²SCAN single point with force-theorem magnetic anisotropy, continued from the converged state (16 atoms, 192 k-points, 1,536-point k-mesh for the non-self-consistent bands, spin-polarised): 21 min on 16 vCPUs (Intel Xeon).", "Together these used 5.8 vCPU-hours."]}}